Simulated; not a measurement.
{"material": "amorphous AlLuO₃ on Si", "family": "amorphous insulators on silicon, germanium and other cubic channels", "design": {"channel": "Si", "host": "Al", "guest": "Lu", "share": 0.5, "nitrogen": 0}, "what": "one cell of amorphous AlLuO₃", "formula": "Al22Lu22O66", "method": "Quenched from the melt with the learned potential PET-MAD, which also gave the vibrations, and relaxed with its cell in r²SCAN (our DFT code). The gap with vibrations is from one snapshot, so its difference from the gap at rest is noisy. A gap is at Γ. It passes over one filled level for every 20 anions, and up to as many empty ones that are spread over fewer than ten atoms. The optical permittivity is from r²SCAN in VASP.", "check_against_measurements": {"summary": "This method failed its check, against internal photoemission from one group on 12 channels and photoemission from seven groups on silicon. Between channels, a change in the insulator's conduction edge over the channel's valence edge was 0.68 eV off (root mean square), where 0.5 was allowed and predicting no change gives 0.70. A change of insulator was 0.69 eV off for electrons, against 0.64, and 0.87 for holes, against 0.92. Without silica, both were about twice as far off as predicting no change. Against internal photoemission, the conduction edges of insulators other than silica lay 0.5 eV too low on silicon, on average, and 0.5 eV too high on germanium. Barriers for holes were 0.7 eV too high on average, and Al₂O₃'s and HfO₂'s on silicon 0.9 to 2.3 eV too high. Nine of the alloy channels weren't compared, SiGe among them. The channel's gap, which the barrier for electrons subtracts, is unchecked, as are the density, the permittivity and the bonds.", "properties": {}}, "caveats": ["By our own rule, a cell is partly crystallised if its cations' strongest Bragg peak is over half a perfect crystal's. Glassy ones have 0.15 to 0.4 of it, and some lie between.", "The hybrid's gaps of these glasses can miss those of real films by about 2 eV either way. Silica's is 9.9 eV against a measured 8.9 (Afanas'ev and Stesmans, 2000)."], "quench_ps": 13.8, "partly_crystallised": false, "density_g_cm3": 6.478, "optical_permittivity_zz": 3.203, "gap_ev": {"r2scan": 4.013, "hse06": 5.139, "dielectric_dependent_pbe0": 6.477, "dielectric_dependent_pbe0_with_vibrations": 6.276}, "cations": {"Al": {"anions_around": 4.409, "median_bond_angstrom": 1.793}, "Lu": {"anions_around": 6.455, "median_bond_angstrom": 2.255}}, "largest_force_left_ev_angstrom": 0.059, "structure_from_learned_potential": {"lattice_angstrom": [[11.206, 0.0, 0.0], [0.0, 11.206, 0.0], [0.0, 0.0, 11.206]], "sites_fractional": [["Lu", 0.2522, 0.2165, 0.2972], ["O", 0.8537, 0.1146, 0.6485], ["O", 0.03, 0.7287, 0.2792], ["Lu", 0.6138, 0.653, 0.2364], ["Al", 0.6845, 0.7929, 0.9577], ["Lu", 0.6117, 0.878, 0.4763], ["O", 0.6613, 0.0769, 0.1224], ["Al", 0.0333, 0.6006, 0.1781], ["Al", 0.0378, 0.6908, 0.4284], ["O", 0.0091, 0.9356, 0.1205], ["Al", 0.8053, 0.3781, 0.7933], ["O", 0.3405, 0.412, 0.3146], ["Lu", 0.9118, 0.6287, 0.9245], ["Al", 0.3068, 0.8973, 0.2068], ["Al", 0.4665, 0.342, 0.3888], ["Al", 0.4642, 0.6422, 0.8506], ["O", 0.1442, 0.0515, 0.9529], ["Lu", 0.3133, 0.1572, 0.9087], ["Al", 0.2922, 0.478, 0.6136], ["O", 0.3731, 0.3569, 0.6761], ["O", 0.9114, 0.6305, 0.4975], ["O", 0.303, 0.6563, 0.8808], ["O", 0.4876, 0.5027, 0.9423], ["Lu", 0.8311, 0.4649, 0.1837], ["O", 0.7629, 0.7886, 0.3634], ["O", 0.2356, 0.0381, 0.2024], ["Al", 0.5514, 0.5676, 0.5675], ["O", 0.8454, 0.8115, 0.9172], ["O", 0.1435, 0.5769, 0.4343], ["O", 0.6887, 0.8207, 0.1259], ["O", 0.1898, 0.6031, 0.1375], ["O", 0.7164, 0.3309, 0.674], ["O", 0.3799, 0.6035, 0.5529], ["Lu", 0.5275, 0.3565, 0.7862], ["Lu", 0.2969, 0.6049, 0.3144], ["Lu", 0.6172, 0.117, 0.9461], ["O", 0.7017, 0.3823, 0.9081], ["O", 0.7151, 0.6371, 0.9207], ["O", 0.2302, 0.7791, 0.6646], ["O", 0.5508, 0.4312, 0.4862], ["Al", 0.7586, 0.654, 0.445], ["O", 0.937, 0.3081, 0.8293], ["O", 0.0929, 0.2065, 0.6531], ["O", 0.6117, 0.9891, 0.3327], ["Lu", 0.8818, 0.8316, 0.216], ["Lu", 0.0558, 0.3892, 0.6947], ["O", 0.4774, 0.255, 0.9522], ["O", 0.283, 0.8106, 0.3325], ["Lu", 0.7517, 0.3933, 0.4928], ["O", 0.6534, 0.5027, 0.123], ["Al", 0.6411, 0.5117, 0.9699], ["O", 0.1679, 0.283, 0.8671], ["O", 0.1873, 0.5285, 0.7198], ["Al", 0.8614, 0.6328, 0.6518], ["O", 0.0037, 0.4802, 0.2787], ["O", 0.282, 0.8283, 0.0625], ["Lu", 0.4925, 0.9722, 0.7369], ["O", 0.3395, 0.0895, 0.7298], ["O", 0.4596, 0.9056, 0.1621], ["O", 0.878, 0.5158, 0.7591], ["O", 0.0731, 0.2698, 0.3538], ["O", 0.5835, 0.6836, 0.45], ["O", 0.012, 0.6877, 0.7185], ["Al", 0.9906, 0.8246, 0.6439], ["O", 0.6461, 0.9289, 0.8734], ["O", 0.5473, 0.2997, 0.2584], ["O", 0.9488, 0.374, 0.5229], ["O", 0.7444, 0.5374, 0.3388], ["O", 0.4705, 0.7722, 0.7477], ["Al", 0.3789, 0.7481, 0.6264], ["Lu", 0.0055, 0.9038, 0.9328], ["Al", 0.1687, 0.6754, 0.7732], ["Lu", 0.2311, 0.9049, 0.4923], ["O", 0.9006, 0.0885, 0.3388], ["O", 0.6927, 0.2126, 0.4785], ["Al", 0.0698, 0.4241, 0.4207], ["Lu", 0.7972, 0.9552, 0.7555], ["O", 0.1906, 0.3842, 0.5322], ["Al", 0.9567, 0.2097, 0.2592], ["O", 0.4389, 0.0044, 0.9346], ["Al", 0.6082, 0.9463, 0.1846], ["O", 0.1786, 0.0791, 0.4675], ["O", 0.8741, 0.0528, 0.9031], ["O", 0.5203, 0.7478, 0.9696], ["Al", 0.4291, 0.8678, 0.0086], ["Lu", 0.9895, 0.1461, 0.5062], ["O", 0.0945, 0.7204, 0.9255], ["Al", 0.1094, 0.0529, 0.107], ["O", 0.5261, 0.5491, 0.7264], ["O", 0.9902, 0.489, 0.0419], ["Lu", 0.4457, 0.4018, 0.1253], ["O", 0.4451, 0.5949, 0.2013], ["O", 0.2786, 0.2955, 0.1117], ["O", 0.8255, 0.2913, 0.2425], ["O", 0.0423, 0.1943, 0.129], ["Lu", 0.6866, 0.1672, 0.2954], ["O", 0.0534, 0.831, 0.5016], ["O", 0.7213, 0.5747, 0.5836], ["O", 0.5982, 0.1584, 0.7582], ["Al", 0.6997, 0.1625, 0.6293], ["Lu", 0.017, 0.1402, 0.8132], ["Al", 0.2248, 0.6915, 0.0121], ["O", 0.4217, 0.8796, 0.5464], ["O", 0.6503, 0.9931, 0.6186], ["O", 0.8303, 0.794, 0.6451], ["Lu", 0.2785, 0.2055, 0.5937], ["O", 0.3866, 0.2142, 0.4338], ["O", 0.8872, 0.6603, 0.1251], ["O", 0.011, 0.9446, 0.7378], ["Lu", 0.1146, 0.3453, 0.0302]]}, "structure_after_r2scan": {"lattice_angstrom": [[11.22, -0.003, 0.155], [-0.003, 11.204, -0.057], [0.155, -0.057, 11.214]], "sites_fractional": [["Lu", 0.255, 0.212, 0.3043], ["O", 0.8501, 0.1131, 0.6401], ["O", 0.0293, 0.7264, 0.2708], ["Lu", 0.6154, 0.6484, 0.2364], ["Al", 0.6829, 0.7937, 0.9599], ["Lu", 0.6151, 0.8782, 0.4768], ["O", 0.6628, 0.0726, 0.1228], ["Al", 0.0317, 0.5963, 0.1724], ["Al", 0.0387, 0.6981, 0.4215], ["O", 0.0023, 0.9385, 0.1204], ["Al", 0.8007, 0.3805, 0.7848], ["O", 0.3436, 0.4091, 0.3112], ["Lu", 0.9108, 0.6289, 0.921], ["Al", 0.2988, 0.8962, 0.2054], ["Al", 0.4685, 0.3418, 0.3871], ["Al", 0.4672, 0.6434, 0.8492], ["O", 0.1432, 0.0518, 0.9592], ["Lu", 0.3112, 0.1597, 0.9198], ["Al", 0.2932, 0.4781, 0.6161], ["O", 0.3733, 0.3587, 0.6774], ["O", 0.9118, 0.644, 0.4938], ["O", 0.3047, 0.6566, 0.8739], ["O", 0.4875, 0.5039, 0.9424], ["Lu", 0.8312, 0.4578, 0.1774], ["O", 0.7676, 0.794, 0.3653], ["O", 0.226, 0.036, 0.2059], ["Al", 0.5544, 0.5664, 0.5659], ["O", 0.8457, 0.8131, 0.932], ["O", 0.1406, 0.5804, 0.4272], ["O", 0.6808, 0.8166, 0.1297], ["O", 0.1894, 0.5927, 0.1261], ["O", 0.714, 0.3322, 0.6669], ["O", 0.3832, 0.6022, 0.5589], ["Lu", 0.5268, 0.357, 0.7857], ["Lu", 0.2929, 0.6004, 0.3024], ["Lu", 0.6161, 0.1183, 0.9489], ["O", 0.6993, 0.3823, 0.9037], ["O", 0.7142, 0.6382, 0.9222], ["O", 0.2318, 0.7789, 0.6642], ["O", 0.5535, 0.4332, 0.4789], ["Al", 0.7616, 0.656, 0.4407], ["O", 0.9313, 0.31, 0.814], ["O", 0.0909, 0.2096, 0.6487], ["O", 0.6057, 0.987, 0.3334], ["Lu", 0.8761, 0.8266, 0.2078], ["Lu", 0.0466, 0.3964, 0.6827], ["O", 0.478, 0.2577, 0.9584], ["O", 0.281, 0.8052, 0.3291], ["Lu", 0.7542, 0.3897, 0.4803], ["O", 0.6547, 0.4944, 0.1208], ["Al", 0.6403, 0.5119, 0.9688], ["O", 0.1634, 0.2811, 0.8856], ["O", 0.1837, 0.5273, 0.7207], ["Al", 0.8586, 0.6337, 0.6474], ["O", 0.0173, 0.4665, 0.2654], ["O", 0.2798, 0.8246, 0.0622], ["Lu", 0.4913, 0.9745, 0.7384], ["O", 0.3415, 0.0974, 0.7367], ["O", 0.4521, 0.9125, 0.1607], ["O", 0.8728, 0.52, 0.7561], ["O", 0.0758, 0.2639, 0.3687], ["O", 0.5872, 0.6833, 0.4487], ["O", 0.0124, 0.6886, 0.7184], ["Al", 0.9916, 0.8238, 0.6446], ["O", 0.6475, 0.9296, 0.8761], ["O", 0.5506, 0.2948, 0.2563], ["O", 0.947, 0.4009, 0.5207], ["O", 0.7518, 0.5403, 0.3326], ["O", 0.4734, 0.7744, 0.7481], ["Al", 0.3822, 0.747, 0.63], ["Lu", 0.0051, 0.9081, 0.9311], ["Al", 0.1677, 0.6755, 0.771], ["Lu", 0.2398, 0.8978, 0.4936], ["O", 0.902, 0.089, 0.3461], ["O", 0.679, 0.2101, 0.4785], ["Al", 0.0731, 0.4267, 0.4189], ["Lu", 0.7976, 0.9608, 0.7543], ["O", 0.1946, 0.3881, 0.5295], ["Al", 0.9574, 0.2162, 0.2765], ["O", 0.437, 0.0055, 0.9361], ["Al", 0.6013, 0.9452, 0.1853], ["O", 0.1915, 0.0724, 0.4708], ["O", 0.8773, 0.057, 0.9004], ["O", 0.5188, 0.7494, 0.9689], ["Al", 0.4268, 0.8687, 0.0084], ["Lu", 1.0, 0.1121, 0.5113], ["O", 0.0943, 0.7207, 0.9241], ["Al", 0.1017, 0.0566, 0.1125], ["O", 0.5316, 0.5487, 0.726], ["O", 0.9851, 0.4869, 0.0342], ["Lu", 0.4505, 0.3933, 0.1237], ["O", 0.4487, 0.5917, 0.1988], ["O", 0.2831, 0.2839, 0.1168], ["O", 0.825, 0.3002, 0.277], ["O", 0.0364, 0.2, 0.1388], ["Lu", 0.6862, 0.1624, 0.2982], ["O", 0.0556, 0.8369, 0.5002], ["O", 0.7236, 0.5739, 0.5771], ["O", 0.601, 0.1591, 0.7615], ["Al", 0.6979, 0.1634, 0.6268], ["Lu", 0.0228, 0.1505, 0.8185], ["Al", 0.2246, 0.6894, 0.0059], ["O", 0.425, 0.8778, 0.5486], ["O", 0.6495, 0.9934, 0.6198], ["O", 0.831, 0.7956, 0.6532], ["Lu", 0.2802, 0.2067, 0.5982], ["O", 0.3889, 0.2153, 0.4357], ["O", 0.8824, 0.6521, 0.1274], ["O", 0.0129, 0.9498, 0.732], ["Lu", 0.1206, 0.3533, 0.0494]]}, "run_times": ["r²SCAN and HSE06 on the channel's crystal in our DFT code (8 atoms): 26 s on 16 vCPUs (Intel Xeon).", "melt, quench and vibrations of the glass with PET-MAD, 6 runs (110 atoms): 2,992 to 3,443 s each on 4 vCPUs (AMD EPYC).", "r²SCAN relaxation of the glass in our DFT code, 6 runs (110 atoms): 153 to 963 s each on 16 vCPUs (AMD EPYC, Intel Xeon).", "levels of the glass in our DFT code, once with HSE06 and twice with dielectric-dependent PBE0, 6 runs (110 atoms): 305 to 1,086 s each on 16 vCPUs (AMD EPYC, Intel Xeon).", "melt and quench of the insulator on the channel with PET-MAD, 10 runs (224 atoms): 840 to 2,180 s each on 16 vCPUs (AMD EPYC, Intel Xeon).", "r²SCAN relaxation of the stack in our DFT code, 10 runs (224 atoms): 108 to 184 s each on 16 vCPUs (AMD EPYC, Intel Xeon)."]}